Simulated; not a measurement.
{"formula": "C10H8N2O8", "space_group": "P2_1/c", "property": "refractive index and optical absorption", "method": {"name": "r²SCAN+rVV10 by independent particles, moved to HSE06's gap, without excitons, local fields, phonons or spin–orbit coupling", "program": "dft", "known_error": "In our tests on three crystals of molecules or rare-gas atoms the refractive index was 6 to 9% too high, partly because their relaxed cells are denser than the measured ones."}, "notes": ["Local fields, which are strong in a molecule or a molecular ion, would lower the index most along its bonds, and can halve the birefringence, though they hardly changed a carbonate's.", "The onsets rest on HSE06's gap, which is too narrow in such crystals, and leave out excitons, which lower a real edge and so take back much of that error, or reverse it. In our two tests, that gap lay 0.3 and 0.4 eV above the measured edge of absorption.", "The remaining notes are on the crystal's structure and ground state.", "In a crystal of molecules, the gap in r²SCAN+rVV10 was typically 35 to 45% narrower than by G₀W₀ in our tests."], "structure": {"cell": {"a": 6.757, "b": 10.095, "c": 7.948, "beta": 108.66}, "sites": [["C", "4e", 0.0565, 0.1272, 0.4824], ["C", "4e", 0.1002, 0.6098, 0.9421], ["C", "4e", 0.1532, 0.2482, 0.9473], ["C", "4e", 0.1525, 0.0212, 0.4264], ["C", "4e", 0.3128, 0.075, 0.3548], ["H", "4e", 0.1759, 0.6923, 0.9], ["H", "4e", 0.2491, 0.5255, 0.43], ["H", "4e", 0.3976, 0.5784, 0.3295], ["H", "4e", 0.526, 0.1617, 0.9152], ["O", "4e", 0.1137, 0.1339, 0.972], ["O", "4e", 0.3193, 0.605, 0.4082], ["O", "4e", 0.4182, 0.2047, 0.8087], ["O", "4e", 0.4282, 0.0169, 0.2901], ["N", "4e", 0.307, 0.211, 0.3767]], "relaxed_in": "r²SCAN+rVV10", "starting_structure": "a measured one from the Crystallography Open Database"}, "values": {"refractive_index_at_long_wavelengths": 1.84, "electronic_permittivity": 3.4, "refractive_index_at_589_nm": 1.92, "refractive_index_at_589_nm_by_polarisation": {"at 43° from c": 1.5, "along b": 2.09, "at 24° from a": 2.1}, "birefringence_at_long_wavelengths": 0.513, "birefringence_at_589_nm": 0.602, "abbe_number": 14, "onset_of_direct_absorption_at_1_per_μm_eV": 3.31, "onset_above_band_gap_eV": 0.31, "onset_of_direct_absorption_at_10_per_μm_eV": 3.98, "direct_absorption_at_589_nm_per_μm": 0, "efficiency_of_an_ideal_solar_cell_0.5_μm_thick_by_direct_absorption_percent": 2.2}, "ground_state": {"method": "r²SCAN+rVV10", "program": "dft", "energy_above_hull_meV_per_atom": 277, "magnetic_order": "none"}, "notes_on_the_results": {"notes": ["Every transition is moved up by 0.90 eV, which makes the least direct gap 3.03 eV, as in HSE06. The band gap in HSE06 is 2.99 eV, and without phonons nothing is absorbed between the two.", "The transition across r²SCAN+rVV10's least direct gap, at Γ, is forbidden or nearly so: its Kane energy 2|p|²/m is under 0.01 eV. The first transition at that point whose mean Kane energy is 1 eV or more lies 1.16 eV higher.", "The polarisations' onsets lie close together: their spread, from where one reaches 1 per μm to where all do, is 0.05 eV.", "Up to 10 eV, the mean ε₂, smoothed by 0.1 eV, has peaks of 7.5 at 4.9 eV, 0.62 at 7.1 eV, 1.7 at 8.1 eV and 1.5 at 9.2 eV.", "Sunlight (AM1.5G) offers 1.9 mA/cm² above the band gap of 2.99 eV, of which a film 500 nm thick on a mirror, with no reflection at its front, absorbs 0.9. With only the radiative loss of a perfect absorber with that gap, a film's efficiency would be 2.2%.", "The remaining notes are on the crystal's structure and ground state.", "Its volume ends 6% smaller than in the measured structure from which it began. The calculation leaves out thermal and zero-point expansion."]}, "run_times": {"this_property": ["HSE06 single point with band energies (56 atoms, 24 k-points, bands at 4 k-points): 26 s on 32 vCPUs (Intel Xeon).", "r²SCAN+rVV10 single point with independent-particle optics (56 atoms, 40 k-points, 235 bands, k·p interpolation between the k-points): 49 s on 16 vCPUs (Intel Xeon).", "r²SCAN+rVV10 single point with independent-particle optics (56 atoms, 40 k-points, 1 k-point for the optics, 72 empty bands): 35 s on 16 vCPUs (Intel Xeon).", "Together these used 36 vCPU-minutes."]}}